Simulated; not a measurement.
{"formula": "AuRhS2", "space_group": "C2/c", "property": "lattice thermal conductivity", "of": {"temperature_K": 300}, "method": {"name": "the phonons' Boltzmann equation with three-phonon, four-phonon and isotope scattering, and wave-like tunnelling between branches, on forces from r²SCAN", "program": "The DFT code, phono3py 4.13 and FourPhonon 1.3, with our own scripts for the force constants", "known_error": "In our test of r²SCAN near 300 K on 44 crystals that are bonded in three dimensions, it lay typically 13% above single crystals' measured values and 50% above polycrystals', and one in ten was off by a factor of 2."}, "notes": ["The conductivity is a mean over directions, for the perfect lattice as it is at 0 K, whether or not that survives to this temperature.", "The force constants were fitted to the forces in 178 randomly displaced supercells, with Born charges found by perturbation theory with r²SCAN.", "The strongest bonds set the cubic forces' share, which says little of a loosely held atom.", "The carriers' medians are weighted by the heat that each mode carries, and that of the free path needn't be the product of the other two. These medians follow whichever modes still carry the heat, so more scattering can raise them.", "Branches are counted from the lowest at each wavevector.", "The phonons' mesh has 1,530 wavevectors, and a listed mode's share of the heat is that of all its equivalent wavevectors together. The modes nearest Γ also stand for the longer waves that the mesh misses, so their shares, and those of the lowest frequencies, depend on the mesh.", "Tunnelling between branches is in the conductivity, and is left out of the shares of the heat and of the medians.", "The grains' walls are taken to scatter every phonon. The values by axis within one grain include tunnelling.", "The crystal is taken as perfectly ordered, and any mixing of its elements on one kind of site, as in a solid solution, would usually lower the conductivity, and greatly if their masses differ widely.", "Wavevectors q are in the reciprocal axes of the conventional cell.", "The values leave out spin–orbit coupling."], "caution": "The crystal's structure or ground state is in some doubt; see the notes after the results.", "values": {"conductivity_W_per_m_K": 12, "conductivity_by_axis_W_per_m_K": {"a": 10, "b": 14, "c": 13}, "isotopically_pure_conductivity_W_per_m_K": 12, "conductivity_in_100_nm_grains_W_per_m_K": 7.1, "conductivity_by_axis_within_one_100_nm_grain_W_per_m_K": {"a": 4.9, "b": 8.6, "c": 8.2}, "frequency_below_which_heat_is_carried_in_100_nm_grains_cm-1": {"50%": 109, "90%": 191}, "percent_of_heat_by_the_lowest_three_branches_in_100_nm_grains": 22, "lattice_thermal_diffusivity_mm2_per_s": 6.2, "isochoric_heat_capacity_MJ_per_m3_K": 1.99, "heat_carriers": {"median_free_path_nm": 43, "median_speed_km_per_s": 2.3, "median_lifetime_ps": 20, "percent_of_heat_capacity_that_carries_half_the_heat": 2.8}, "frequency_below_which_heat_is_carried_cm-1": {"50%": 77, "90%": 176}, "percent_of_heat_by_frequency_cm-1": {"0 to 25": 19, "25 to 50": 24, "50 to 75": 5, "75 to 100": 15, "100 to 125": 8, "125 to 150": 10, "150 to 175": 8, "175 to 200": 5, "200 to 225": 4, "over 225": 2}, "percent_of_heat_by_branch": {"1": 19, "2": 14, "3": 10, "4": 1, "5": 7, "6": 6, "7 to 24": 42}, "modes_that_carry_the_most_heat": [{"branch": 3, "at": "q = (1/5, 0, 0)", "equivalent_wavevectors": 2, "frequency_cm-1": 27, "speed_km_per_s": 5.4, "lifetime_ps": 130, "percent_of_heat": 1.7}, {"branch": 1, "at": "q = (1/5, 0, 0)", "equivalent_wavevectors": 2, "frequency_cm-1": 8, "speed_km_per_s": 1.7, "lifetime_ps": 1200, "percent_of_heat": 1.7}, {"branch": 2, "at": "q = (1/5, 1/17, 0)", "equivalent_wavevectors": 4, "frequency_cm-1": 18, "speed_km_per_s": 2.4, "lifetime_ps": 340, "percent_of_heat": 1.7}, {"branch": 3, "at": "q = (0, 1/17, 0)", "equivalent_wavevectors": 2, "frequency_cm-1": 23, "speed_km_per_s": 3.8, "lifetime_ps": 210, "percent_of_heat": 1.6}, {"branch": 1, "at": "q = (1/5, 1/17, 0)", "equivalent_wavevectors": 4, "frequency_cm-1": 16, "speed_km_per_s": 2.2, "lifetime_ps": 360, "percent_of_heat": 1.6}, {"branch": 1, "at": "q = (0, 0, 1/9)", "equivalent_wavevectors": 2, "frequency_cm-1": 13, "speed_km_per_s": 2.9, "lifetime_ps": 310, "percent_of_heat": 1.5}, {"branch": 2, "at": "q = (0, 0, 1/9)", "equivalent_wavevectors": 2, "frequency_cm-1": 14, "speed_km_per_s": 2.2, "lifetime_ps": 500, "percent_of_heat": 1.5}, {"branch": 3, "at": "q = (0, 0, 1/9)", "equivalent_wavevectors": 2, "frequency_cm-1": 27, "speed_km_per_s": 3.8, "lifetime_ps": 160, "percent_of_heat": 1.4}], "heat_capacity_weighted_anharmonic_linewidth_percent_of_frequency": 1.6, "that_linewidth_without_four_phonon_scattering_percent": 0.6, "cubic_forces_at_classical_thermal_displacements_percent_of_harmonic": 15, "four_phonon_percent_of_heat_carrying_phonons_scattering": 13, "tunnelling_percent_of_conductivity": 1}, "structure": {"cell": {"a": 14.077, "b": 3.55, "c": 6.176, "beta": 106.69}, "sites": [["Au", "4a", 0, 0, 0], ["Rh", "4c", 0.25, 0.25, 0], ["S", "8f", 0.1614, 0.237, 0.6109]], "relaxed_in": "r²SCAN", "starting_structure": "a calculated one from the Alexandria database"}, "ground_state": {"method": "r²SCAN", "program": "dft", "energy_above_hull_meV_per_atom": 70, "magnetic_order": "none"}, "notes_on_the_results": {"notes": ["The conductivity would be 32% higher without four-phonon scattering, and 1% lower in the relaxation-time approximation. The rise without four-phonon scattering is more than those collisions' share suggests, partly since it rests on modes with little other scattering, which are sampled coarsely.", "Our own correction for the longest sound waves, which phono3py's mesh samples poorly, gives 9% of the conductivity.", "By the fitted force constants, the lowest optical mode at Γ is 52 cm⁻¹, moving the atoms mostly along b, with 98% of its kinetic energy on Au; and the lowest mode of the waves that double the cell, at the zone-boundary point q = (1, 0, 0), is 39 cm⁻¹, moving the atoms mostly along c, with 65% of its kinetic energy on Rh and 35% on S. Under 40 cm⁻¹ the fit can be off by tens of cm⁻¹, and can hide a weak instability. A mode can be low because its atoms are heavy, so these shares needn't show which atom is held most loosely.", "A separate calculation of its harmonic spectrum, by frozen waves, found no imaginary mode at its own wavevectors.", "The remaining notes are on the crystal's structure and ground state.", "The crystal lies 70 meV per atom above another structure of this formula, one from OQMD in space group R-3m.", "In r²SCAN, a gap as narrow as this crystal's is often half the real one, or less."]}, "run_times": {"this_property": ["Drawing of randomly displaced supercells: 1 s on 4 vCPUs (AMD EPYC).", "r²SCAN single point, 182 runs: from 12 s (24 atoms, 36 k-points) to 88 s (40 atoms, 42 k-points) on 16 vCPUs (Intel Xeon), summing to 77 min.", "r²SCAN DFPT permittivity and Born charges with their ground state (8 atoms, 288 k-points, further k-points of its own for the field's response): 93 s on 16 vCPUs (Intel Xeon).", "phono3py and FourPhonon, phonon Boltzmann transport with three-phonon scattering and randomly sampled four-phonon processes, after a fit of force constants to given forces (8 atoms, 1,530 three-phonon q-points): 6.1 min on 16 vCPUs (AMD EPYC).", "Together these used 23 vCPU-hours."]}}